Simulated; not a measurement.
{"formula": "Hf4Bi2AsP", "space_group": "P-3m1", "property": "Bader charges", "method": {"name": "r²SCAN, with Bader's analysis of the density", "program": "our DFT code", "known_error": "In our tests on over 100 crystals, our DFT code's and VASP's mean charges of an element differed by 0.01 e in the median, and by about 0.3 e at most, in perchlorates, where our DFT code's match a calculation with all the electrons."}, "notes": ["A Bader charge is not an oxidation state: in a salt it's usually smaller, and in an alloy it also counts how the atoms share the space.", "Our own script averages the atoms' charges, and gives any maximum of the density on a bond between two like atoms of a non-metal or metalloid to those atoms.", "Electrons between the atoms, as in an electride, count as an atom's unless the density has a maximum there.", "The values leave out spin–orbit coupling."], "structure": {"cell": {"a": 3.885, "c": 13.354}, "sites": [["Hf", "2d", "1/3", "2/3", 0.1055], ["Hf", "2d", "1/3", "2/3", 0.4042], ["Bi", "2d", "1/3", "2/3", 0.7465], ["As", "1a", 0, 0, 0], ["P", "1b", 0, 0, 0.5]], "relaxed_in": "r²SCAN", "starting_structure": "a calculated one from the Open Quantum Materials Database"}, "values": {"mean_charges_e": {"Hf": 1.57, "Bi": -1.21, "As": -1.86, "P": -2.01}, "mean_basin_volumes_Å3": {"Hf": 15.1, "Bi": 32.6, "As": 25.4, "P": 23.7}}, "ground_state": {"method": "r²SCAN", "program": "our DFT code", "energy_above_hull_meV_per_atom": 2, "magnetic_order": "none"}, "run_times": {"this_property": ["Our DFT code, r²SCAN single point with Bader charges (8 atoms, 676 k-points): 31 s on 4 vCPUs (AMD EPYC)."]}}